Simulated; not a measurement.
{"formula": "CsBiBe2Cl8", "space_group": "R-3", "property": "refractive index and optical absorption", "method": {"name": "r²SCAN with spin–orbit coupling, by independent particles, with the shift that would give HSE06's gap without the coupling, and without excitons, local fields or phonons", "program": "dft", "known_error": "In our tests it missed 15 measured gaps of compounds of Tl, Pb or Bi by 0.4 eV on average, mostly too low, and eight refractive indices were 4% too high."}, "notes": ["Each transition is smeared by 0.1 eV, which limits how well an onset is placed.", "The remaining notes are on the crystal's structure and ground state.", "Without spin–orbit coupling, the gap in r²SCAN+rVV10 of a compound of Pb, Bi or Po can be far wider than the real one, as it is in PbTe and Bi₂Te₃.", "With spin–orbit coupling a gap in r²SCAN+rVV10 is usually too narrow, so it needn't be nearer the real one than the gap without."], "caution": "The crystal's structure or ground state is in some doubt; see the notes after the results.", "structure": {"cell": {"a": 6.207, "c": 27.611}, "sites": [["Cs", "3a", 0, 0, 0], ["Bi", "3b", 0, 0, 0.5], ["Be", "6c", 0, 0, 0.2507], ["Cl", "6c", 0, 0, 0.3207], ["Cl", "18f", 0.0169, 0.3201, 0.7757]], "relaxed_in": "r²SCAN+rVV10", "starting_structure": "a calculated one from the Alexandria database"}, "values": {"refractive_index_at_long_wavelengths": 1.9, "electronic_permittivity": 3.61, "refractive_index_at_589_nm": 1.97, "refractive_index_at_589_nm_by_polarisation": {"across c": 1.96, "along c": 1.99}, "birefringence_at_long_wavelengths": 0.018, "birefringence_at_589_nm": 0.026, "abbe_number": 15, "onset_of_direct_absorption_at_1_per_μm_eV": 3.4, "onset_above_band_gap_eV": 0.02, "onset_of_direct_absorption_at_10_per_μm_eV": 3.52, "direct_absorption_at_589_nm_per_μm": 0, "efficiency_of_an_ideal_solar_cell_0.5_μm_thick_by_direct_absorption_percent": 1.7}, "ground_state": {"method": "r²SCAN+rVV10", "program": "dft", "energy_above_hull_meV_per_atom": 24, "magnetic_order": "none"}, "notes_on_the_results": {"notes": ["Every transition is moved up by 0.72 eV, which without the coupling would make the least direct gap 4.70 eV, as in HSE06. The coupling narrows r²SCAN's least direct gap by 1.31 eV, to 2.67 eV, which the shift makes 3.40 eV. It narrows r²SCAN's band gap by 1.26 eV, and the same change turns the 4.64 eV in HSE06 into 3.38 eV.", "The polarisations' onsets lie close together: their spread, from where one reaches 1 per μm to where all do, is 0.01 eV.", "Up to 10 eV, the mean ε₂, smoothed by 0.1 eV, has peaks of 1.9 at 4.4 eV and 2.7 at 6.8 eV.", "Without the coupling, by the same functional and shift, absorption would reach 1 per μm at 4.70 eV, which is 0.06 eV above its band gap of 4.64 eV; the index at 589 nm would be 1.91; the Abbe number would be 24.9; a film's efficiency would be 0.0%.", "The remaining notes are on the crystal's structure and ground state.", "The crystal's relaxation moved far from the starting structure."]}, "run_times": {"this_property": ["r²SCAN single point, 2 runs (12 atoms): 9 s (32 k-points) and 12 s (196 k-points) on 4 vCPUs (Intel Xeon).", "r²SCAN single point with band energies, 2 runs (12 atoms, 32 k-points): 9 s (bands at 15 k-points) and 12 s (bands at 51 k-points) on 4 vCPUs (Intel Xeon).", "r²SCAN single point with band energies (12 atoms, 32 k-points, bands at 63 k-points): 9 s on 16 vCPUs (Intel Xeon).", "HSE06 single point with band energies (12 atoms, 25 k-points, bands at 5 k-points): 9 s on 16 vCPUs (AMD EPYC).", "r²SCAN+SOC single point with band energies (12 atoms, 32 k-points, with a search for the band edges over many further k-points): 4 s on 16 vCPUs (AMD EPYC).", "r²SCAN+SOC single point with independent-particle optics (12 atoms, 81 k-points, 2,187-point k-mesh for the optics, 196 bands): 4.8 min on 16 vCPUs (AMD EPYC).", "r²SCAN single point with independent-particle optics (12 atoms, 81 k-points, 2,187-point k-mesh for the optics, 98 bands): 57 s on 16 vCPUs (Intel Xeon).", "r²SCAN single point with independent-particle optics (12 atoms, 64 k-points, 98 bands, k·p interpolation between the k-points): 28 s on 4 vCPUs (Intel Xeon).", "Together these used 1.7 vCPU-hours."]}}